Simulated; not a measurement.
{"formula": "Rb3RhO3", "space_group": "Cmcm", "property": "refractive index and optical absorption", "method": {"name": "r²SCAN by independent particles, moved to HSE06's gap, without excitons, local fields, phonons or spin–orbit coupling", "program": "dft"}, "notes": ["If this gap lies between the filled and the empty d levels of Rh, excitations within that shell can absorb light far below it.", "The onsets share the error of HSE06's gap. In our tests on 13 compounds of Ru, Rh or Os without moments, to which it gave under 2.3 eV, HSE06's gap was always wider than the measured one, by 0.35 eV on average.", "Coordinates of k are in the reciprocal axes of the conventional cell.", "The remaining notes are on the crystal's structure and ground state.", "In our tests on compounds of Rh, Ir, Pd, Pt or Au with oxygen or a halogen, the gap in r²SCAN was typically 30 to 50% narrower than HSE06's, which may itself be too wide."], "caution": "Some of these results are doubtful; see the notes after them.", "values": {"refractive_index_at_long_wavelengths": 1.84, "electronic_permittivity": 3.37, "refractive_index_at_589_nm": 1.89, "refractive_index_at_589_nm_by_polarisation": {"along a": 1.97, "along b": 1.92, "along c": 1.78}, "birefringence_at_long_wavelengths": 0.171, "birefringence_at_589_nm": 0.192, "abbe_number": null, "onset_of_direct_absorption_at_1_per_μm_eV": 2.76, "onset_above_band_gap_eV": 0.21, "onset_of_direct_absorption_at_10_per_μm_eV": 3.98, "direct_absorption_at_589_nm_per_μm": 0, "efficiency_of_an_ideal_solar_cell_0.5_μm_thick_by_direct_absorption_percent": 4.5}, "structure": {"cell": {"a": 9.262, "b": 11.507, "c": 5.792}, "sites": [["Rb", "4c", 0, 0.1089, 0.25], ["Rb", "8g", 0.1965, 0.3851, 0.25], ["Rh", "4c", 0, 0.7056, 0.25], ["O", "4c", 0, 0.8659, 0.25], ["O", "8g", 0.175, 0.6307, 0.25]], "relaxed_in": "r²SCAN", "starting_structure": "a calculated one from the Alexandria database"}, "ground_state": {"method": "r²SCAN", "program": "dft", "energy_above_hull_meV_per_atom": 0, "magnetic_order": "none"}, "notes_on_the_results": {"notes": ["The shift to HSE06's gap, of 1.45 eV, is probably set by d or f levels. It would then be false for the other transitions, and this spectrum far from the real one.", "Every transition is moved up by 1.45 eV, which makes the least direct gap 2.62 eV, as in HSE06. The band gap in HSE06 is 2.55 eV, and without phonons nothing is absorbed between the two.", "The transition across r²SCAN's least direct gap, at a point near k = (0.43, 0.27, 0), is forbidden or nearly so: its Kane energy 2|p|²/m is under 0.01 eV. No transition at that point up to 3.0 eV higher has a mean Kane energy of 1 eV.", "Some polarisation reaches 1 per μm at 2.67 eV, and at 3.23 eV all of them do, a spread of 0.56 eV. By axis, it is first reached at 2.74 eV along a, 3.20 eV along b and 2.67 eV along c. In between, the strongest absorption falls back to 0.84 per μm, at 3.00 eV.", "Up to 10 eV, the mean ε₂, smoothed by 0.1 eV, has peaks of 0.15 at 3.2 eV, 1.0 at 4.3 eV, 8.7 at 6.2 eV and 5.9 at 8.0 eV.", "The mean index rises by 0.0547 from 656 to 486 nm, for an Abbe number of 16.3, which doesn't count, since the crystal absorbs at or near those wavelengths.", "Sunlight (AM1.5G) offers 5.6 mA/cm² above the band gap of 2.55 eV, of which a film 500 nm thick on a mirror, with no reflection at its front, absorbs 2.2 by direct transitions. With only the radiative loss of a perfect absorber with that gap, a film's efficiency would be 4.5%. That is as uncertain as the absorption near the edge.", "The shift exceeds the gap that it corrects, so the strength of the absorption near the edge is uncertain."], "on_the_method": {"known_error": "In our test on pyrite, in which so large a shift was set by d levels, this method put the edge of absorption over 1 eV too high."}}, "run_times": {"this_property": ["HSE06 single point with band energies (14 atoms, 54 k-points, bands at 6 k-points): 15 s on 16 vCPUs (AMD EPYC).", "r²SCAN single point with independent-particle optics (14 atoms, 54 k-points, 131 bands, k·p interpolation between the k-points): 65 s on 4 vCPUs (Intel Xeon).", "r²SCAN single point with independent-particle optics (14 atoms, 54 k-points, 1 k-point for the optics, 31 empty bands): 20 s on 4 vCPUs (Intel Xeon).", "Together these used 9.7 vCPU-minutes."]}}